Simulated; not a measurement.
{"formula": "RuZn5", "space_group": "Cmmm", "property": "Mössbauer parameters", "of": {"nucleus": "99Ru"}, "method": {"name": "r²SCAN", "program": "dft", "known_error": "In our tests its isomer shifts missed 11 measured ones by 0.06 mm/s on average, of a range of 1.9."}, "notes": ["The parameters are for atoms at rest. Velocities are for the γ ray of 89.4 keV. The coupling is eQVzz, for the excited level's tabulated quadrupole moment Q of +231 mb (Stone, IAEA, INDC(NDS)-0833, 2021).", "The hyperfine field rests on the calculated magnetic order, leaves out its orbital and dipolar parts, which can be as large, and isn't given as a value. In our tests on two oxides, with parallel spins, it was 0.9 and 2.9 times the measured one.", "The isomer shift is against Ru metal, from the density at the nucleus by a straight line that is fitted to the measured shifts of 11 sites. Four of those are complex ions, which we calculated in salts of our own choice. We haven't compared this nucleus's calculated couplings with measured ones.", "The gradients are those of the magnetic state, whose order, uneven filling of the orbitals or slight distortion can give a site a gradient or an asymmetry that the structure's symmetry forbids.", "The remaining notes are on the crystal's structure and ground state.", "r²SCAN can give a metal moments that are too large, or that the real one lacks, and can choose the wrong order."], "caution": "Some of these results are doubtful; see the notes after them.", "structure": {"cell": {"a": 3.736, "b": 11.796, "c": 3.722}, "sites": [["Ru", "2a", 0, 0, 0], ["Zn", "2c", 0.5, 0, 0.5], ["Zn", "4i", 0, 0.3353, 0], ["Zn", "4j", 0, 0.1666, 0.5]], "relaxed_in": "r²SCAN", "starting_structure": "a calculated one from the Alexandria database"}, "values": {"sites": {"Ru": {"isomer_shift_mm_per_s": -0.64, "quadrupole_coupling_mm_per_s": -0.42, "Vzz_1e21_V_per_m2": -5.48, "asymmetry": 0.25, "Vzz_axis": "along b", "contact_hyperfine_field_T": null}}}, "ground_state": {"method": "r²SCAN", "program": "dft", "energy_above_hull_meV_per_atom": 66, "magnetic_order": "antiferromagnetic", "kind_of_order_is_decided_in_this_method": false}, "notes_on_the_results": {"notes": ["At Ru, a coarser mesh of k-points changes the quadrupole coupling by 0.03 mm/s.", "At Ru the calculation gives a contact hyperfine field of size 0.8 T.", "By Löwdin's projections, Ru's d orbitals hold 8.02 electrons, and dxy + dx²−y² − (dxz + dyz)/2 − dz² is −0.15, with z along the axis of Vzz. These counts move charge from anions to cations, so they compare only between sites with like neighbours, and to about 0.03 electron. A positive imbalance makes Vzz more positive, but uneven p orbitals, which aren't counted, often outweigh it.", "The remaining notes are on the crystal's structure and ground state.", "Another structure of this formula, one from Alexandria in space group Immm, lies 38 meV per atom below the crystal.", "The magnetic order is undecided, since the lowest states are too close to rank with confidence.", "The ground state leaves out spin–orbit coupling, which is strong on Ru, and can change or remove the moments, and with them the order and any gap."]}, "run_times": {"this_property": ["r²SCAN single point with electric field gradients, 2 runs (12 atoms, spin-polarised): 21 s (540 k-points) and 47 s (1,144 k-points) on 16 vCPUs (Intel Xeon).", "r²SCAN single point (12 atoms, 540 k-points, spin-polarised): 37 s on 16 vCPUs (Intel Xeon).", "Together these used 28 vCPU-minutes."]}}